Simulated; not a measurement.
{"formula": "C7H6ClFN2S", "space_group": "P-1", "property": "band gap", "method": {"name": "HSE06, without phonons or spin–orbit coupling, but for the values that name the coupling", "program": "dft", "known_error": "In our tests on crystals of molecules or rare-gas atoms, HSE06's gap was 2 to 4.6 eV narrower than our G₀W₀'s and 3.8 narrower than one measured band gap, though 0.3 above one edge of absorption."}, "notes": ["HSE06's band edges were sought on its k-mesh, at points where the ground state's bands lie at or near their edges, and where its own levels pointed to a narrower gap. So a place that symmetry doesn't fix is usually taken from those bands, and is only rough.", "Coordinates of k are in the reciprocal axes of the conventional cell."], "structure": {"cell": {"a": 5.339, "b": 8.38, "c": 9.471, "alpha": 104.18, "beta": 95.66, "gamma": 93.76}, "sites": [["C", "2i", 0.074, 0.446, 0.2493], ["C", "2i", 0.0883, 0.7877, 0.0131], ["C", "2i", 0.134, 0.3141, 0.0023], ["C", "2i", 0.1454, 0.6587, 0.7636], ["C", "2i", 0.2142, 0.4323, 0.1317], ["C", "2i", 0.229, 0.7741, 0.8959], ["C", "2i", 0.3731, 0.7691, 0.5905], ["H", "2i", 0.1367, 0.5373, 0.3513], ["H", "2i", 0.1212, 0.9217, 0.6865], ["H", "2i", 0.3285, 1.0094, 0.5896], ["H", "2i", 0.348, 0.5287, 0.6005], ["H", "2i", 0.3855, 0.5127, 0.1401], ["H", "2i", 0.4039, 0.8519, 0.9078], ["N", "2i", 0.2694, 0.9109, 0.6273], ["N", "2i", 0.2913, 0.6433, 0.6451], ["S", "2i", 0.3967, 0.2553, 0.5232], ["Cl", "2i", 0.1965, 0.9245, 0.1794], ["F", "2i", 0.2703, 0.2985, 0.8887]], "relaxed_in": "r²SCAN+rVV10", "starting_structure": "a measured one from the Crystallography Open Database"}, "values": {"band_gap_eV": 4.27, "gap_type": "indirect", "valence_top_at": "zone-boundary point k = (0, 0.5, 0)", "conduction_bottom_at": "near k = (0.45, −0.2, 0.28)", "least_direct_gap_eV": 4.31, "least_direct_gap_at": "zone-boundary point k = (0.5, 0, −0.5)", "band_gap_with_spin_orbit_eV": 4.27}, "ground_state": {"method": "r²SCAN+rVV10", "program": "dft", "energy_above_hull_meV_per_atom": 280, "band_gap_eV": 3.43, "magnetic_order": "none"}, "notes_on_the_results": {"notes": ["Spin–orbit coupling doesn't change the gap in r²SCAN on this structure, and so is taken not to change HSE06's."]}, "run_times": {"this_property": ["HSE06 single point with band energies (36 atoms, 18 k-points, bands at 7 k-points): 20 s on 16 vCPUs (AMD EPYC).", "r²SCAN single point, 2 runs (36 atoms): 6 s (24 k-points) and 13 s (108 k-points) on 16 vCPUs (AMD EPYC).", "r²SCAN single point with band energies, 3 runs (36 atoms, 24 k-points): from 7 s (bands at 15 k-points) to 13 s (bands at 115 k-points) on 16 vCPUs (AMD EPYC), summing to 30 s.", "r²SCAN+SOC single point with band energies (36 atoms, 24 k-points, with a search for the band edges over many further k-points): 23 s on 16 vCPUs (AMD EPYC).", "Together these used 25 vCPU-minutes.", "Of these, the runs added for a study of the band edges with spin–orbit coupling (methods run: r²SCAN, r²SCAN+SOC) used 19 vCPU-minutes.", "A calculation may also rest on runs that weren't added for it."]}}